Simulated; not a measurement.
{"formula": "Nb4Rh5Ga", "space_group": "Pmmm", "property": "optical response and colour of a metal", "method": {"name": "r²SCAN", "program": "dft", "known_error": "In our tests on 21 metals, its reflectance near 633 nm missed the measured one by 4 percentage points in the median, but by 19 to 28 in copper, TiN and AuAl₂, and in an earlier test by 38 in VN."}, "notes": ["The spectrum is that of independent particles, without local fields or spin–orbit coupling. The free electrons' damping isn't calculated, but taken as 0.1 eV. The transitions between bands are smeared by 0.1 eV, and their lifetimes, which would smooth peaks and dips, are left out.", "A reflectance is a flat surface's at normal incidence, and the colour is that of its mirror reflection in daylight. They and ε are means over polarisations. The film is free-standing and has that mean ε, and the sunlight is AM1.5G. The sphere is far smaller than the wavelength, and a value for a range is a mean over photon energy.", "The lowest plasmon is taken as the first energy at which ε₁ rises through zero with an ε₂ under 2, or under 5 if that zero is sharp. The strongest peak of energy loss can lie far higher. Over 8 eV ε₁ often grazes zero, so the plasmon can be many eV wide, and another zero could have counted. Its energy hasn't been tested against measurement."], "values": {"unscreened_plasma_energy_of_free_electrons_eV": 5.61, "least_unscreened_plasma_energy_over_polarisations_eV": 3.8, "polarisation_of_plasmon_and_onset": "along a", "lowest_plasmon_eV": 12.68, "interband_onset_eV": null, "reflectance_percent": {"450 nm": 58, "550 nm": 61, "633 nm": 61, "650 nm": 61}, "permittivity_at_633_nm": {"ε1": -1.5, "ε2": 31}, "interband_ε2": {"0.5 eV": 86, "0.75 eV": 63, "1 eV": 38, "1.25 eV": 28, "1.5 eV": 29, "2 eV": 30, "3 eV": 19, "5 eV": 14}, "plasmonic_quality_−ε1/ε2_at_633_nm": 0.05, "colour_CIELAB": {"L*": 82, "a*": 0, "b*": 2, "C*": 2}, "sunlight_absorbed_by_an_opaque_piece_percent": 35, "daylight_through_a_10_nm_film_percent": 15, "width_of_hyperbolic_range_eV": 0.0, "absorption_of_a_small_sphere_in_water_um2_per_um3": {"400 to 700 nm": 11, "700 to 1350 nm": 4.4}, "mean_interband_ε2_from_800_to_2500_nm": 45}, "structure": {"cell": {"a": 2.85, "b": 3.775, "c": 14.246}, "sites": [["Nb", "2q", 0, 0, 0.0982], ["Nb", "2q", 0, 0, 0.302], ["Rh", "1f", 0.5, 0.5, 0], ["Rh", "2t", 0.5, 0.5, 0.2018], ["Rh", "2t", 0.5, 0.5, 0.4048], ["Ga", "1c", 0, 0, 0.5]], "relaxed_in": "r²SCAN", "starting_structure": "a calculated one from the Alexandria database"}, "ground_state": {"method": "r²SCAN", "program": "dft", "energy_above_hull_meV_per_atom": 63, "magnetic_order": "none"}, "notes_on_the_results": {"notes": ["The free electrons' plasma energy is 5.61 eV (6.6 along a, 6.0 along b and 3.8 along c). The plasmon is given for light polarised along a, where the crystal conducts best. That polarisation's ε₁ first rises through zero at 1.44 eV, but with an ε₂ of 26 that is too damped to count as a plasmon. The lowest zero that is sharp, or has little loss, is the plasmon at 12.68 eV.", "For light polarised along a, the ε₂ of the transitions between bands is already over 1 at 0.3 eV, the lowest energy that is looked at, so no onset is given. A clear window, in which it stays under 1 just above the plasmon, is looked for only where the plasmon lies under 5 eV.", "At 633 nm, by axis, ε is −5.1 + 34i along a, 1.4 + 23i along b and −0.84 + 36i along c. Depending on the polarisation, it reflects 64% along a, 55% along b and 63% along c, a contrast of 10 points by the unrounded values.", "The absorption of a small sphere of it in water has no strong, clear peak between 0.5 and 5 eV, but rises to 37 μm² per μm³ by 5 eV. The sphere's plasmon needs ε₁ near −3.5 and a small ε₂.", "From 1.45 eV to 4.02 eV, ε₁ is negative for one polarisation and positive for another. But to count as hyperbolic it has to be larger in size than ε₂ in both, and no such range is 0.05 eV wide. Within that stretch it comes nearest at 3.48 eV, where ε is −4.6 + 17i along a, 3.8 + 17i along b and −5.8 + 16i along c."]}, "run_times": {"this_property": ["r²SCAN single point with independent-particle optics (10 atoms, 396 k-points, 198-point k-mesh for the optics, 172 bands, k·p interpolation between the k-points): 3.4 min on 4 vCPUs (AMD EPYC)."]}}